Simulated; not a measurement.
{"film": "amorphous InGaZnO₄ of low density (5.24 g/cm³)", "defect": "one H in an oxygen vacancy", "method": "Plane-wave PAW DFT in VASP 6.6.1, with the potentials In_d, Ga_d_GW, Zn, O and H, at 450 eV, in a periodic amorphous cell of about 72 metal atoms, made self-consistent at the one k-point (¼, ¼, ¼). Each run begins with a rough one in PBEsol, which in a charged cell gives a BRMIX warning, as it starts from neutral atoms. Every run is a single point at a structure that r²SCAN relaxed in our DFT code, in a cell that a learned potential had quenched. A defect's structure is a minimum from a search about one site. It needn't be the lowest there, nor its charge the stable one. The cell has one defect for about 100 O, and a uniform background cancels any charge. Its O are matched to the perfect film's by the least movement, which also names any vacant site, and a distance from the defect is from the nearest of that site and its H. r²SCAN and LAK are meta-GGAs, and HSE06 is a screened hybrid. A hyperfine coupling, as ESR or ENDOR sees it, is between the cell's one unpaired electron and a nucleus, with the atoms at rest, scalar relativity and no spin–orbit coupling. It has an isotropic (Fermi contact) part and a dipolar one, and its principal values include both. The core's polarisation is included for O, and left out for the metals. The nuclear g-factors are 5.586 for ¹H, −0.758 for ¹⁷O, 1.231 for ¹¹⁵In, 1.344 for ⁶⁹Ga and 0.350 for ⁶⁷Zn, from PySCF's table. An atom's spin is that within its own sphere, so the atoms' spins add up to less than one, and H's small sphere holds only about 37% of a neutral H atom's. The spread is the share of the atoms over which the spin lies, by the participation ratio of their spins' sizes. The pattern's standard deviation is that in field of all the ESR lines together, resolved splittings included, from the couplings of all the cell's In, Ga and H, taken as those isotopes, over all directions, at a g of 2 and in a much greater field. It isn't one line's width, and where one nucleus gives most of it, ESR may see separate lines. In, Ga and Zn count as bonded to O within 2.65, 2.35 and 2.5 Å, and to H within 2.45, 2.2 and 2.25, and H to O within 1.3.", "film's_making": "The film is modelled by 8 cubic, periodic and stoichiometric cells of 168 atoms, with no surface and no hydrogen of their own. A learned potential cooled each from a melt, at 10 K/ps from 1,900 to 700 K, in a swollen box that it then released, which left it less dense, with wider voids. r²SCAN relaxed the cells to zero pressure, though a cube keeps a shear stress of about 1 GPa, and aged them: it put a vacancy (neutral, and +2) or a proton at each O, or a hydride beside each metal atom, relaxed, undid that and relaxed again, and kept any form that was over 0.04 eV lower with no O–O or metal–metal bond. A wider search can still find lower ones. A sputtered or ALD film isn't made so, and its structure may differ.", "known_errors": "Such a form is almost never the stable one, and many sites have none. Of about 2,100, 99% lay over the mean of the two neighbouring charges in HSE06, and a neutral H atom by 1.7 to 3.2 eV. In eight small radicals in r²SCAN, each element's largest principal values were on average within 3% of those of PySCF with all electrons. In another, whose spin lies in a p orbital of O, r²SCAN's isotropic part there was 50% too large, and HSE06's 4%. At a Zn with spin in its d shell, the core's term that is left out can exceed the isotropic coupling. In six defects' cells in r²SCAN, four k-points moved the largest isotropic coupling by at most 3%, though in three the gap closed, so a larger cell, which wasn't tried, might not hold the electron so. LAK's and HSE06's values are at r²SCAN's structure, and would differ at their own. No second code has repeated a film.", "lab_check": "Against the largest principal values at ten nuclei, of interstitial Zn in ZnSe, H in CaF₂, muonium in MgO and the radicals ZnH, GaO and InO, HSE06's median miss was 5%, with eight within 30%, which passes our bars of 15% and three quarters. r²SCAN's was 5%, and LAK's 6%. But the only Ga and In among them, in GaO and InO, were 46 and 68% too small in HSE06, 30 and 44% in r²SCAN, and 10 and 12% in LAK. We found no measured coupling of a vacancy, or in a film.", "series": "Hyperfine couplings: single H atoms in oxygen vacancies in amorphous InGaZnO₄ of low density (5.24 g/cm³)", "cell": {"name": "cell 2, site 101", "atoms_with_no_defect": "In24 Ga24 Zn24 O96", "side_Å": 13.11, "film's_density_g/cm³": 5.24}, "charge": "0", "hydrogen_is": "H on metal", "metals_about_the_vacant_site_in_the_perfect_film": "InGa2Zn", "atoms_within_4_Å_of_the_defect_or_described_below,_by_their_numbers_in_this_cell,_xyz_in_Å": "the vacant site: 3.52 1.10 -1.32; H 167: 0.00 0.00 0.00; Ga 25: -1.16 -0.44 0.90; In 13: 2.30 1.27 0.25; Zn 56: 0.45 -1.32 -1.54; O 163: 1.32 0.43 -1.61; Zn 62: 2.33 1.02 -3.26; Ga 32: -0.14 1.75 -1.68; Zn 48: 4.76 -0.89 -1.97; O 146: 5.36 2.49 -0.25; In 17: 4.81 3.18 -2.08; O 85: 3.54 -0.50 -3.50; O 133: 1.63 0.63 2.07; O 90: -2.66 0.53 0.40; O 96: -1.37 -2.26 0.81; O 72: 3.71 2.55 -3.78; O 113: 1.42 -2.50 -0.36; O 159: -1.14 -0.05 2.69; O 73: 5.71 -0.80 -0.29; O 120: -1.60 0.84 -2.51; O 89: 1.07 2.88 -0.38; O 147: 6.13 0.30 -2.98; O 109: -1.56 2.74 -0.73; Zn 51: 0.05 1.44 2.98; O 136: 3.31 2.57 1.75; O 100: -1.05 -2.13 -2.47; O 157: 0.87 2.60 -3.08; Zn 57: 1.68 4.06 -1.88; In 16: -6.27 1.05 0.04; O 102: -0.84 2.91 2.10; In 6: 0.32 -3.49 1.16; O 117: 3.51 4.76 -1.89; Ga 37: 4.84 3.39 1.31; In 19: -2.77 2.38 1.44; In 20: 6.45 -2.69 0.05", "about_this_form": ["In r²SCAN this form's highest filled level lies over the conduction edge or within 0.3 eV of it, so in a larger cell the band may take its electrons."], "electrons": "one more than O²⁻, OH⁻, H⁻ and H₂ need", "spin's_spread": {"r²SCAN": 0.063, "LAK": 0.055, "HSE06": 0.044}, "atom_with_the_most_spin_in_its_sphere": {"r²SCAN": "In 13", "LAK": "In 13", "HSE06": "In 13"}, "nuclei,_which_are_any_H_and_the_atoms_with_the_most_spin_or_contact_density": [{"nucleus": "¹H of atom 167", "neighbours_(and_how_many_O_each_metal_has)": "Ga at 1.53 Å (3 O), Zn at 2.08 Å (3 O); nearest O at 2.12 and 2.71 Å", "spin_in_s,_p_and_d": {"r²SCAN": "0.003 0.000 0.000", "LAK": "0.003 0.000 0.000", "HSE06": "0.002 0.000 0.000"}, "isotropic_coupling_MHz": {"r²SCAN": 11.5, "LAK": 10.0, "HSE06": 8.6}, "principal_values_MHz": {"r²SCAN": [10.0, 10.7, 13.8], "LAK": [8.4, 9.2, 12.4], "HSE06": [6.9, 7.7, 11.1]}}, {"nucleus": "¹¹⁵In of atom 13", "neighbours": "O at 2.05, 2.12, 2.23 and 2.26 Å; nearest metal Ga at 3.11 Å", "from_the_defect_Å": 2.0, "in_the_perfect_film": "O at 2.03, 2.08, 2.09, 2.21 and 2.42 Å; nearest metal Ga at 3.11 Å", "moved_from_there_Å": 0.07, "spin_in_s,_p_and_d": {"r²SCAN": "0.104 0.059 0.001", "LAK": "0.115 0.067 -0.002", "HSE06": "0.124 0.061 0.003"}, "isotropic_coupling_MHz": {"r²SCAN": 3222, "LAK": 3376, "HSE06": 3565}, "principal_values_MHz": {"r²SCAN": [3161, 3166, 3338], "LAK": [3307, 3313, 3507], "HSE06": [3497, 3502, 3697]}}, {"nucleus": "¹⁷O of atom 163", "neighbours_(and_how_many_O_each_metal_has)": "Zn at 1.95 Å (3 O), Ga at 1.97 Å (5 O), Zn at 2.02 Å (5 O), In at 2.26 Å (4 O); H at 2.12 Å", "from_the_defect_Å": 2.12, "in_the_perfect_film": "Ga at 1.89 Å (4 O), Ga at 1.91 Å (5 O), Zn at 2.04 Å (4 O), In at 2.42 Å (5 O)", "moved_from_there_Å": 1.58, "spin_in_s,_p_and_d": {"r²SCAN": "0.008 0.048 0.000", "LAK": "0.009 0.055 0.000", "HSE06": "0.010 0.050 0.000"}, "isotropic_coupling_MHz": {"r²SCAN": -76, "LAK": -81, "HSE06": -86}, "principal_values_MHz": {"r²SCAN": [-66, -66, -95], "LAK": [-71, -71, -100], "HSE06": [-75, -76, -107]}}, {"nucleus": "¹⁷O of atom 136", "neighbours_(and_how_many_O_each_metal_has)": "Ga at 1.79 Å (4 O), Ga at 1.92 Å (5 O), In at 2.23 Å (4 O)", "from_the_defect_Å": 3.41, "in_the_perfect_film": "Ga at 1.79 Å (4 O), Ga at 1.92 Å (5 O), In at 2.21 Å (5 O)", "moved_from_there_Å": 0.16, "spin_in_s,_p_and_d": {"r²SCAN": "0.005 0.032 0.000", "LAK": "0.005 0.035 0.000", "HSE06": "0.005 0.034 0.000"}, "isotropic_coupling_MHz": {"r²SCAN": -41.0, "LAK": -43.2, "HSE06": -45.5}, "principal_values_MHz": {"r²SCAN": [-34.3, -34.6, -54.1], "LAK": [-36.3, -37.0, -56.4], "HSE06": [-38.2, -38.5, -59.9]}}, {"nucleus": "¹¹⁵In of atom 17", "neighbours": "O at 2.01, 2.03, 2.05 and 2.12 Å; nearest metal In at 3.07 Å", "from_the_defect_Å": 2.57, "in_the_perfect_film": "O at 2.06, 2.06, 2.11, 2.15 and 2.26 Å; nearest metal Zn at 3.07 Å", "moved_from_there_Å": 0.33, "spin_in_s,_p_and_d": {"r²SCAN": "0.014 0.004 0.001", "LAK": "0.012 0.002 0.001", "HSE06": "0.015 0.004 0.002"}, "isotropic_coupling_MHz": {"r²SCAN": 434, "LAK": 347, "HSE06": 436}, "principal_values_MHz": {"r²SCAN": [428, 429, 444], "LAK": [342, 342, 357], "HSE06": [429, 430, 450]}}, {"nucleus": "¹¹⁵In of atom 16", "neighbours": "O at 2.08, 2.11, 2.14, 2.20 and 2.32 Å; nearest metal Zn at 2.76 Å", "from_the_defect_Å": 3.59, "in_the_perfect_film": "O at 2.05, 2.10, 2.13, 2.16 and 2.38 Å; nearest metal Zn at 2.79 Å", "moved_from_there_Å": 0.06, "spin_in_s,_p_and_d": {"r²SCAN": "0.010 0.001 0.000", "LAK": "0.009 0.001 0.000", "HSE06": "0.010 0.001 0.000"}, "isotropic_coupling_MHz": {"r²SCAN": 315, "LAK": 253, "HSE06": 286}, "principal_values_MHz": {"r²SCAN": [314, 314, 317], "LAK": [251, 252, 255], "HSE06": [285, 285, 289]}}, {"nucleus": "¹¹⁵In of atom 20", "neighbours": "O at 2.05, 2.06, 2.17 and 2.24 Å; nearest metal Zn at 3.00 Å", "from_the_defect_Å": 4.99, "in_the_perfect_film": "O at 2.04, 2.05, 2.16 and 2.28 Å; nearest metal Zn at 3.01 Å", "moved_from_there_Å": 0.07, "spin_in_s,_p_and_d": {"r²SCAN": "0.008 0.002 0.000", "LAK": "0.008 0.002 0.000", "HSE06": "0.008 0.002 0.000"}, "isotropic_coupling_MHz": {"r²SCAN": 266, "LAK": 227, "HSE06": 218}, "principal_values_MHz": {"r²SCAN": [264, 264, 269], "LAK": [225, 225, 230], "HSE06": [216, 216, 222]}}], "ESR_pattern's_standard_deviation_mT": {"whole": {"r²SCAN": 337.0, "LAK": 350.4, "HSE06": 370.8}, "without_the_nucleus_that_adds_most": {"r²SCAN": 64.8, "LAK": 52.2, "HSE06": 59.9}}, "run_times": ["r²SCAN single point with spin, and hyperfine couplings, in VASP (168 atoms): 2,259 s on 16 vCPUs (Intel Xeon).", "LAK single point with spin, and hyperfine couplings, in VASP (168 atoms): 2,840 s on 16 vCPUs (AMD EPYC).", "HSE06 single point with spin, and hyperfine couplings, in VASP (168 atoms): 2,788 s on 32 vCPUs (Intel Xeon)."]}